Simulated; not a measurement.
{"formula": "Li3MnCl6", "space_group": "P2_1/c", "property": "orbital make-up of the electronic states", "method": {"name": "r²SCAN+U (U = 1.7 eV on Mn), with Löwdin's projections of the states", "program": "our DFT code", "known_error": "In our tests on eleven compounds of Cr to Ni, VASP's U, which acts on other orbitals than our DFT code's, gave the d states 1 to 9 points more of the valence edge, in one made the lowest empty state another band's, and moved the d states' centre up by up to 0.4 eV and the anion's p down by up to 0.6 in the five where those were compared, while another choice of orbitals often changes a share by 10 to 60% of itself."}, "notes": ["Our DFT code projects the states on free atoms' orbitals, made orthogonal by Löwdin's method, and our own script averages over energy, so counts and shares are approximate.", "A shell's centre is the mean energy of the middle 80% of its filled states, over all its element's atoms, and its marks are the means around their 10% and 90% points. Its count includes its share of the bonds, so a formally empty shell has one too.", "Energies are from the valence-band top, and states are counted down to −12 eV, or −17 for Cl 3p. A shell may have gaps between its marks, so its centre is a mean and needn't be a level. Weight in a distant band can pull a mark far out, and the centre too.", "The U lowers the filled states of the shell that it acts on and raises the empty ones, so these figures depend on its size.", "The shares of the highest filled and the lowest empty state are means over any states that are degenerate with them. Those within 0.3 eV can differ, since a flatter band nearby can outweigh that state.", "The rest of the states lies in shells that aren't named, such as most elements' outer s, or in no orbital, as between the atoms. Most metals' empty p shells aren't projected on, so their neighbours' counts and shares take in part of that weight.", "The remaining notes are on the crystal's structure and ground state.", "In our tests on five chlorides and bromides, the gap in r²SCAN with a U was up to 1.5 eV too narrow.", "r²SCAN+U can choose the wrong magnetic order, or give one to a crystal that really has none."], "caution": "The crystal's structure or ground state is in some doubt; see the notes after the results.", "values": {"filled_shells": {"Mn 3d": {"electrons_per_atom": 5.0, "centre_eV": -3.54, "lower_mark_eV": -4.5, "upper_mark_eV": -1.3}, "Cl 3p": {"electrons_per_atom": 5.6, "centre_eV": -1.74, "lower_mark_eV": -3.5, "upper_mark_eV": -0.5}}, "shares_within_0.3_eV_of_the_valence_band_top_percent": {"Cl 3p": 78, "Mn 3d": 20, "the rest": 2}, "shares_within_0.3_eV_of_the_conduction_band_bottom_percent": {"Cl 3p": 59, "Mn 3d": 38, "the rest": 3}, "shares_of_the_highest_filled_state_percent": {"Cl 3p": 79, "Mn 3d": 20, "the rest": 1}, "shares_of_the_lowest_empty_state_percent": {"Cl 3p": 59, "Mn 3d": 38, "the rest": 3}}, "structure": {"cell": {"a": 6.167, "b": 6.84, "c": 10.975, "beta": 118.84}, "sites": [["Li", "2a", 0, 0, 0], ["Li", "4e", 0.1444, 0.1134, 0.6768], ["Mn", "2d", 0.5, 0, 0.5], ["Cl", "4e", 0.1122, 0.0545, 0.2487], ["Cl", "4e", 0.2443, 0.6721, 0.064], ["Cl", "4e", 0.4002, 0.2169, 0.0731]], "relaxed_in": "r²SCAN+U (U = 1.7 eV on Mn)", "starting_structure": "a calculated one from the Alexandria database"}, "ground_state": {"method": "r²SCAN+U", "program": "our DFT code", "energy_above_hull_meV_per_atom": 47, "magnetic_order": "antiferromagnetic", "kind_of_order_is_decided_in_this_method": false}, "notes_on_the_results": {"notes": ["The remaining notes are on the crystal's structure and ground state.", "The magnetic order is undecided, since the lowest states are too close to rank with confidence.", "The electrons with a U may settle in several states, and this is the lowest that a search found in this cell."]}, "run_times": {"this_property": ["Our DFT code, r²SCAN+U single point with density of states (20 atoms, 48 k-points, 432-point k-mesh for the density of states, spin-polarised): 3.5 min on 16 vCPUs (Intel Xeon)."]}}